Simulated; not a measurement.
{"formula": "Pt2Cu3Ga", "space_group": "C2/c", "property": "optical response and colour of a metal", "method": {"name": "r²SCAN", "program": "dft", "known_error": "In our tests on 21 metals, its reflectance near 633 nm missed the measured one by 4 percentage points in the median, but by 19 to 28 in copper, TiN and AuAl₂, and in an earlier test by 38 in VN."}, "notes": ["The spectrum is that of independent particles, without local fields or spin–orbit coupling. The free electrons' damping isn't calculated, but taken as 0.1 eV. The transitions between bands are smeared by 0.1 eV, and their lifetimes, which would smooth peaks and dips, are left out.", "A reflectance is a flat surface's at normal incidence, and the colour is that of its mirror reflection in daylight. They and ε are means over polarisations. The film is free-standing and has that mean ε, and the sunlight is AM1.5G. The sphere is far smaller than the wavelength, and a value for a range is a mean over photon energy.", "r²SCAN puts the filled d bands of Cu too high, so any transitions from them begin too low, in a true metal by some tenths of an eV.", "The lowest plasmon is taken as the first energy at which ε₁ rises through zero with an ε₂ under 2, or under 5 if that zero is sharp. The strongest peak of energy loss can lie far higher. Over 8 eV ε₁ often grazes zero, so the plasmon can be many eV wide, and another zero could have counted. Its energy hasn't been tested against measurement."], "structure": {"cell": {"a": 6.843, "b": 7.101, "c": 6.81, "beta": 105.92}, "sites": [["Pt", "8f", 0.1224, 0.2424, 0.1227], ["Cu", "4e", 0, 0.5769, 0.25], ["Cu", "8f", 0.2382, 0.4156, 0.5096], ["Ga", "4e", 0, 0.9122, 0.25]], "relaxed_in": "r²SCAN", "starting_structure": "a calculated one from the Alexandria database"}, "values": {"unscreened_plasma_energy_of_free_electrons_eV": 5.73, "least_unscreened_plasma_energy_over_polarisations_eV": 4.73, "polarisation_of_plasmon_and_onset": "in the direction in which the crystal conducts best", "lowest_plasmon_eV": 14.18, "interband_onset_eV": null, "reflectance_percent": {"450 nm": 54, "550 nm": 59, "633 nm": 62, "650 nm": 62}, "permittivity_at_633_nm": {"ε1": -6.7, "ε2": 19}, "interband_ε2": {"0.5 eV": 34, "0.75 eV": 20, "1 eV": 23, "1.25 eV": 22, "1.5 eV": 24, "2 eV": 18, "3 eV": 9.0, "5 eV": 6.4}, "plasmonic_quality_−ε1/ε2_at_633_nm": 0.35, "colour_CIELAB": {"L*": 82, "a*": 0, "b*": 5, "C*": 5}, "sunlight_absorbed_by_an_opaque_piece_percent": 37, "daylight_through_a_10_nm_film_percent": 27, "width_of_hyperbolic_range_eV": 0.0, "absorption_of_a_small_sphere_in_water_um2_per_um3": {"400 to 700 nm": 20, "700 to 1350 nm": 5.1}, "mean_interband_ε2_from_800_to_2500_nm": 23}, "ground_state": {"method": "r²SCAN", "program": "dft", "energy_above_hull_meV_per_atom": 80, "magnetic_order": "none"}, "notes_on_the_results": {"notes": ["The free electrons' plasma energy is 5.73 eV (6.2 along b, 6.2 at 45° from a and 4.7 at 29° from c). The plasmon is given for light polarised in the direction in which the crystal conducts best. That polarisation's ε₁ first rises through zero at 4.64 eV, but with an ε₂ of 5.3 that is too damped to count as a plasmon. The lowest zero that is sharp, or has little loss, is the plasmon at 14.18 eV.", "For light polarised in the direction in which the crystal conducts best, the ε₂ of the transitions between bands is already over 1 at 0.3 eV, the lowest energy that is looked at, so no onset is given. A clear window, in which it stays under 1 just above the plasmon, is looked for only where the plasmon lies under 5 eV.", "At 633 nm, by axis, ε is −12 + 18i at 53° from c, −11 + 17i along b and 2.8 + 22i at 37° from a. Depending on the polarisation, the reflectance runs from 53 to 67%, a contrast of 14 points.", "The absorption of a small sphere of it in water has no strong, clear peak between 0.5 and 5 eV, but rises to 54 μm² per μm³ by 5 eV. The sphere's plasmon needs ε₁ near −3.5 and a small ε₂.", "From 1.00 eV to 2.40 eV, ε₁ is negative for one polarisation and positive for another, and that is the widest of several such stretches. But to count as hyperbolic it has to be larger in size than ε₂ in both, and no such range is 0.05 eV wide. Within that stretch it comes nearest at 1.33 eV, where ε is −15 + 26i along b and 8.8 + 19i at 34° from c."]}, "run_times": {"this_property": ["r²SCAN single point with independent-particle optics (12 atoms, 400 k-points, 179 bands, k·p interpolation between the k-points): 1.8 min on 16 vCPUs (Intel Xeon)."]}}